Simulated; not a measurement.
{"formula": "CsLa2AgS4", "space_group": "Cmcm", "property": "orbital make-up of the electronic states", "method": {"name": "r²SCAN+rVV10, with Löwdin's projections of the states", "program": "our DFT code", "known_error": "In our tests on 61 crystals, our DFT code and VASP agreed within 0.05 eV on a centre and 1 point on a share nine times in ten, but another choice of orbitals often changes a share by 10 to 60% of itself, and typically moves a centre by 0.1 eV, or by 0.3 for an early metal's d and 0.7 for a metal's p."}, "notes": ["Our DFT code projects the states on free atoms' orbitals, made orthogonal by Löwdin's method, and our own script averages over energy, so counts and shares are approximate.", "A shell's centre is the mean energy of the middle 80% of its filled states, over all its element's atoms, and its marks are the means around their 10% and 90% points. Its count includes its share of the bonds, so a formally empty shell has one too.", "Energies are from the valence-band top, and states are counted down to −12 eV, or −17 for Cs 5p, La 5d and S 3p. A shell may have gaps between its marks, so its centre is a mean and needn't be a level. Weight in a distant band can pull a mark far out, and the centre too.", "The shares of the highest filled and the lowest empty state are means over any states that are degenerate with them. Those within 0.3 eV can differ, since a flatter band nearby can outweigh that state.", "The rest of the states lies in shells that aren't named, such as most elements' outer s, or in no orbital, as between the atoms. Most metals' empty p shells aren't projected on, so their neighbours' counts and shares take in part of that weight.", "The empty d shell of Cs isn't projected on, so the other atoms' shares take in part of that weight.", "The d shell of La is wide enough to take in part of the neighbours' states, so its weight in the filled states can be too high.", "The f shell of La is empty in the free atom, so its count is mixed in from other states, and its weight in the filled states depends much on the projection.", "r²SCAN puts the empty f levels of La too low, so their share of the lowest empty states can be too high.", "These states are calculated without spin–orbit coupling, which would split Cs 5p.", "The remaining notes are on the crystal's structure and ground state.", "r²SCAN+rVV10 puts Cu's and Ag's filled d levels too high, so such a compound's gap is typically 0.6 to 1.1 eV too narrow, and can close."], "values": {"filled_shells": {"Cs 5p": {"electrons_per_atom": 6.0, "centre_eV": -7.58, "lower_mark_eV": -7.8, "upper_mark_eV": -7.1}, "Ag 4d": {"electrons_per_atom": 9.8, "centre_eV": -3.41, "lower_mark_eV": -4.2, "upper_mark_eV": -1.1}, "La 5d": {"electrons_per_atom": 1.8, "centre_eV": null, "lower_mark_eV": null, "upper_mark_eV": -1.2}, "La 4f": {"electrons_per_atom": 0.2, "centre_eV": -1.28, "lower_mark_eV": -4.7, "upper_mark_eV": -0.3}, "S 3p": {"electrons_per_atom": 4.9, "centre_eV": -1.91, "lower_mark_eV": -3.8, "upper_mark_eV": -0.7}}, "shares_within_0.3_eV_of_the_valence_band_top_percent": {"S 3p": 68, "Ag 4d": 22, "La 4f": 4, "La 5d": 3, "the rest": 4}, "shares_within_0.3_eV_of_the_conduction_band_bottom_percent": {"La 5d": 74, "La 4f": 9, "S 3p": 8, "Ag 4d": 1, "the rest": 8}, "shares_of_the_highest_filled_state_percent": {"S 3p": 69, "Ag 4d": 20, "La 4f": 3, "La 5d": 2, "the rest": 5}, "shares_of_the_lowest_empty_state_percent": {"La 5d": 75, "S 3p": 8, "La 4f": 5, "Ag 4d": 1, "the rest": 11}}, "structure": {"cell": {"a": 4.27, "b": 14.439, "c": 14.581}, "sites": [["Cs", "4c", 0, 0.1108, 0.25], ["Ag", "4c", 0, 0.8351, 0.25], ["La", "8f", 0, 0.3674, 0.0621], ["S", "4a", 0, 0, 0], ["S", "4c", 0, 0.4293, 0.25], ["S", "8f", 0, 0.2589, 0.6032]], "relaxed_in": "r²SCAN+rVV10", "starting_structure": "a calculated one from the Alexandria database"}, "ground_state": {"method": "r²SCAN+rVV10", "program": "our DFT code", "energy_above_hull_meV_per_atom": 0, "magnetic_order": "none"}, "notes_on_the_results": {"notes": ["Part of La 5d lies far down, among the s bands, which pull its lower mark down to −11.5 eV, and can pull its centre too, which comes out at −3.22 eV, so neither is given as a value.", "The highest energy at which Cs 5p holds most of the states is −7.28 eV, and the next band begins 3.00 eV above that."]}, "run_times": {"this_property": ["Our DFT code, r²SCAN+rVV10 single point with density of states (16 atoms, 108 k-points, 784-point k-mesh for the density of states): 2.2 min on 16 vCPUs (Intel Xeon)."]}}